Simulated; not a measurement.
{"formula": "Tl2Cr2SnS6", "space_group": "P-31m", "property": "relaxed structure and formation energy", "method": {"name": "r²SCAN", "program": "our DFT code", "known_error": "On compounds other than oxides and halides in our tests, it missed measured formation enthalpies by 0.06 eV per atom and volumes by 1.6% on average. Its competing phases and elements may have used any of our builds. Put on one zero, their energies agreed within 0.13 meV per atom in nine of ten, but about one magnetic run in fifty ended in another state."}, "notes": ["A learned potential took the relaxation's first steps, and DFT finished it. No distortion of lower symmetry was looked for, except any that an order of spins or orbitals brings, so the crystal may be unstable against one.", "The values with spin–orbit coupling rest on a further run, with no atom moved and the spins started along c. All the others leave it out. In our tests on six compounds, our DFT code and VASP differed by 0.01 eV per atom on average in the coupling's effect on the formation energy.", "The hull is built from a list of measured and predicted phases of these elements, in the same method. Most of those were relaxed by a learned potential and then loosely by DFT, which in a few left the potential's cell as it was.", "In our tests the cohesive energies of 22 transition metals missed by 0.4 eV per atom on average, and a compound carries its elements' errors in proportion.", "Without spin–orbit coupling, which lowers free atoms of Tl, Pb, Bi and Po, the cohesive energy is too high.", "Our list of phases has no other structure of this formula, so none was compared.", "Its gap is called direct or indirect in the zone of the magnetic cell, which is twice as large as the crystal's primitive cell and folds its bands.", "r²SCAN can choose the wrong magnetic order, or give one to a crystal that really has none."], "caution": "Some of these results are doubtful; see the notes after them.", "values": {"formation_energy_eV_per_atom": -0.778, "energy_above_hull_meV_per_atom": 1, "cohesive_energy_eV_per_atom": 3.7, "band_gap_eV": 0.97, "gap_is_direct": false, "least_direct_gap_eV": 1.23, "density_g_per_cm3": 5.28, "volume_Å3_per_atom": 23.56, "magnetic_order": "antiferromagnetic", "kind_of_order_is_decided_in_this_method": true, "net_moment_μB_per_formula_unit": 0.0, "formation_energy_with_spin_orbit_eV_per_atom": -0.748, "band_gap_with_spin_orbit_eV": 0.89, "dimensions_of_bonding": 3, "is_polar": false, "nearest_neighbours_Å": {"Cr–S": 2.44, "Sn–S": 2.56, "Tl–S": 3.22}, "neighbours": {"Tl": "6 S at 3.22 Å and 3 Tl at 3.61 Å", "Cr": "6 S at 2.44 Å [CrS₆ octahedron, angles 85 to 93°]", "Sn": "6 S at 2.56 Å [SnS₆ octahedron, angles 85 to 95°]", "S": "2 Cr at 2.44 Å, 1 Sn at 2.56 Å and 2 Tl at 3.22 Å"}, "shortest_distances_of_other_pairs_Å": {"Cr–Cr": 3.61, "Cr–Sn": 3.61, "Tl–Cr": 3.83}, "lowest_mixture_of_other_formulas": [{"formula": "TlCrSnS4", "space_group": "Pm", "share_of_atoms": 0.509, "formation_energy_eV_per_atom": -0.731, "structure_is_by_analogy": true}, {"formula": "TlCr3S5", "space_group": "C2/m", "share_of_atoms": 0.327, "formation_energy_eV_per_atom": -0.988, "structure_is_from": "the Materials Project"}, {"formula": "Tl4SnS4", "space_group": "P2_1/c", "share_of_atoms": 0.164, "formation_energy_eV_per_atom": -0.509, "structure_is_from": "the Materials Project"}], "energy_above_that_mixture_meV_per_atom": 1}, "structure": {"cell": {"a": 6.252, "c": 7.656}, "sites": [["Tl", "2c", "1/3", "2/3", 0], ["Cr", "2d", "1/3", "2/3", 0.5], ["Sn", "1b", 0, 0, 0.5], ["S", "6k", 0.3481, 0, 0.3251]], "relaxed_in": "r²SCAN", "before_relaxation": {"source": "a calculated one from the Open Quantum Materials Database", "space_group": "P-3", "cell": {"a": 6.293, "c": 7.665}, "sites": [["Tl", "2d", "1/3", "2/3", 0.4832], ["Cr", "2d", "1/3", "2/3", 0.9991], ["Sn", "1a", 0, 0, 0], ["S", "6g", 0.0003, 0.3513, 0.8267]]}}, "notes_on_the_results": {"notes": ["The crystal's relaxation began in space group P-3 with 11 atoms in the primitive cell, and ended within 0.03 Å of the higher symmetry of space group P-31m.", "Through its 6 S, Tl shares faces with 2 Cr, edges with 3 Tl, and corners with 6 Cr and 6 Sn. Through its 6 S, Cr shares faces with 2 Tl, edges with 3 Cr and 3 Sn, and corners with 6 Tl. Through its 6 S, Sn shares edges with 6 Cr, and corners with 12 Tl.", "The formation energy is relative to hcp Tl, antiferromagnetic bcc Cr, grey Sn and orthorhombic S₈.", "The relaxed crystal is itself among the listed phases, one from OQMD.", "In its magnetic order, a distortion shifts atoms by up to 0.01 Å, which is averaged out in the structure that is given.", "Without a U, the gap in r²SCAN of a compound with moments on an open d shell can be several times too narrow."]}, "run_times": {"relaxation_and_ground_state": ["The learned potential PET-OMat, first guess at the structure, which DFT may not use (11 atoms): 9 s on 4 vCPUs (Intel Xeon).", "Our DFT code, r²SCAN single point, 4 runs (11 atoms): from 7 s (4×4×4 k-mesh, light settings) to 20 s (4×4×4 k-mesh, spin-polarised, light settings) on 4 vCPUs (Intel Xeon), summing to 54 s.", "Our DFT code, r²SCAN single point, 7 runs (spin-polarised): from 4 s to 19 s (both of those: 22 atoms, 32 k-points, light settings) on 16 vCPUs, summing to 59 s.", "Our DFT code, r²SCAN relaxation, 4 runs (spin-polarised): from 6 s (11 atoms, 144 k-points, 2 steps) to 34 s (22 atoms, 72 k-points, 2 steps) on 16 vCPUs, summing to 80 s.", "Our DFT code, r²SCAN single point with band energies, 4 runs (22 atoms, spin-polarised): from 19 s (24 k-points, bands at 15 k-points) to 56 s (72 k-points, bands at 59 k-points) on 16 vCPUs, summing to 2.6 min.", "Our DFT code, r²SCAN+SOC single point with band energies (22 atoms, 24 k-points, bands at 15 k-points): 29 s on 16 vCPUs (AMD EPYC).", "Together these used 91 vCPU-minutes."]}}